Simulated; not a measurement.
{"what": "The least recoil energy that knocks F off a surface, as in sputtering and in the ion step of plasma atomic layer etching", "surface": "Si(100)-(2×1), with one H on each dimer atom, then modified (H replaced by F: 2 in the cell, or 1.7 per nm²)", "kick": "It's given to the F atom, along the outward normal.", "series": "Other records change the material, its ending, the modifier, its coverage, the kicked atoms or the angle.", "method": "Born–Oppenheimer molecular dynamics in plane-wave PAW DFT, with r²SCAN in VASP, a cutoff of 400 eV and no dipole correction. It has a shifted 2×2 mesh, Gaussian smearing of 0.08 eV, whose free energy it follows, and the PAW files F, H and Si.", "search": "The kicked atoms are given one common velocity, and the rest start still, at 0 K. Velocity Verlet moves them on VASP's forces, with no thermostat and a time step that keeps each move under about 0.1 Å. As bonds stretch, the electrons are solved again from spin-polarised starts, and a lower state is taken. A trial near the threshold then goes back to about where that state became the lower. The energy that it still gains is added to the outward motion of the kicked atoms and their ligands. A trial ends once the leading atom has turned back, or has come clear, with whatever it carries, by 2.5 Å more than the covalent radii's sum and at least 4 Å, or by 0.8 Å less once it's over the whole slab and pulled by under 0.2 eV/Å. One that does neither in 1.6 ps or 700 steps, or that nears the slab's next image, counts as not leaving. One that is clear counts as leaving if it has energy to spare. That is its kinetic energy along the normal, less the binding that remains and the numerical drift of the total energy, of which a hot molecule, or one with atoms that weren't kicked, is charged only its rise's share. The binding comes from the slab and the fragment calculated apart, each neutral and as it stands. Kicks are tried until one that takes it off and one that doesn't lie within 6%. That assumes that a stronger kick never does less, which can fail where the atom runs into others or can take them with it. Where that seemed likely, a weaker kick was tried too.", "limits": "This is one site and one direction, and counts only the first flight. What leaves is taken to be neutral, and the electrons stay in their lowest state that was found. Their total spin is free to change, which a real flight may be too quick for, and would then cost more. There are no vibrations, which would spread the threshold, and no spin–orbit coupling, which would lower it for a heavy open-shell atom. It isn't the ion energy at which sputtering begins, since an ion passes on only part of its energy, and that has to be turned outwards.", "check_against_measurements": "Three thresholds in r²SCAN were checked against electron-beam damage. A threshold's largest part is the energy to free an atom, which was checked by 24 elements' cohesive energies, without zero-point or spin–orbit terms. In r²SCAN those are a mean of 0.36 eV (6%) off, and the differences between elements 0.51 eV (25%), of which 94% have the right sign. The three thresholds meet the marks that were set beforehand, but those differences miss theirs, of 20%, so a comparison between elemental solids is rough. Its bonds to other elements weren't checked.", "slab": "F₂H₂₂Si₅₆, over 118 Å². The slab was cut from the bulk crystal, with 7 atomic layers and an H-capped back. The lowest 2 layers and their H are held. Of the surface before its modification: This is the flat monohydride, whereas a wafer that was last cleaned in HF is rougher and richer in H. The modified layer is the lowest, in r²SCAN+rVV10 in our DFT code, of those that learned potentials proposed after 5,380 trial structures. A plasma leaves a layer that is less ordered, and often thicker. Its lattice is r²SCAN+rVV10's, from our DFT code. Its free atoms were relaxed in r²SCAN in VASP, to a largest force of 0.03 eV/Å.", "threshold_in_r²SCAN": {"eV": 6.65, "between_eV": [6.425, 6.778], "found": "where the spare energy vanishes, by interpolation", "the_F_leaves_just_above_it_as": "F", "ratio_to_the_frozen_removal_energy": 1.14}, "the_kicked_atoms": {"about": "In r²SCAN, before the kick. Bonds are judged by distance, up to 1.25 times the covalent radii's sum, but none is counted between a compound's cations, and only one for an H on a non-metal. Bader's charges scatter by about 0.1 e between like atoms, and divide a bond between the host's own atoms unreliably.", "kicked_mass_Da": 19.0, "depth_of_the_F_under_the_highest_atom_Å": 0.0, "bonds_to_the_rest_Å": {"F–Si": [1.62]}, "Bader_charges_e": {"the_kicked_F": -0.86, "mean_of_the_atoms_that_hold_it": {"Si": 0.77}}, "the_slab's_gap_on_these_k_points_eV": 1.64}, "frozen_removal_energy": {"about": "The energy to take the kicked atoms far away with every atom frozen, theirs and the slab's, as single points on the r²SCAN structure. The slab and the free atoms are each neutral, and each the lowest that a few starting spins led to. The other methods start from r²SCAN's electronic states, and only rVV10 has long-range dispersion. Nothing relaxes, so it's more than a desorption energy.", "eV": {"r²SCAN": 5.82, "r²SCAN+rVV10": 5.85, "PBEsol": 6.18, "RPBE": 5.59, "HSE06": 5.71}, "the_methods": "agree that it costs energy", "spread_eV": 0.59, "spread_%_of_r²SCAN's": 10.1, "moments_in_r²SCAN_μB": {"free F": 1, "the slab that is left": 1.0}}, "trials_in_r²SCAN": [{"kick_eV": 6.425, "outcome": "F comes clear, but would fall back", "after_fs": 83, "steps_calculated": 61, "highest_rise_Å": 3.07, "kinetic_energy_along_the_normal_eV": 0.35, "binding_that_remains_eV": 0.61, "spare_eV": -0.3, "gained_by_changes_of_spin_state_eV": 0.02, "drift_of_the_total_energy_%_of_the_kick": 0.5}, {"kick_eV": 6.778, "outcome": "F leaves", "after_fs": 64, "steps_calculated": 47, "highest_rise_Å": 2.97, "kinetic_energy_along_the_normal_eV": 0.84, "binding_that_remains_eV": 0.62, "spare_eV": 0.17, "gained_by_changes_of_spin_state_eV": 0.03, "drift_of_the_total_energy_%_of_the_kick": 0.7}, {"kick_eV": 8.441, "outcome": "F leaves", "after_fs": 46, "steps_calculated": 35, "highest_rise_Å": 3.02, "kinetic_energy_along_the_normal_eV": 2.74, "binding_that_remains_eV": 0.59, "spare_eV": 2.11, "gained_by_changes_of_spin_state_eV": 0.05, "drift_of_the_total_energy_%_of_the_kick": 0.5}], "the_slowest_flight_that_left": {"about": "In r²SCAN, after the kick of 6.778 eV. The rise, the kinetic energy and the pull are along the normal, for the centre of mass of the kicked atoms with any ligands that hung on them, less any that have broken away. Their moment is that within the PAW spheres, which hold only part of it.", "columns": ["fs", "rise_Å", "kinetic_energy_eV", "the_cell's_potential_energy_eV", "pull_back_eV_per_Å", "moment_μB"], "rows": [[6.78, 0.53, 5.22, 1.53, 3.82, 0.0], [14.87, 1.06, 3.39, 3.17, 2.94, 0.0], [23.87, 1.54, 2.18, 4.25, 2.14, 0.0], [35.87, 2.04, 1.41, 5.09, 1.15, 0.44], [49.37, 2.51, 1.03, 5.54, 0.55, 0.53]], "hardest_pull_eV_per_Å": 3.85, "at_a_rise_of_Å": 0.45, "as_F_comes_clear": {"angle_from_the_normal_deg": 16, "kinetic_energy_of_its_sideways_motion_eV": 0.07, "kinetic_energy_of_the_slab_eV": 0.28, "largest_move_of_an_atom_of_the_slab_Å": 0.46}}, "least_energy_of_a_particle_that_could_give_the_kick": {"about": "By the kinematics of one elastic head-on collision, from the r²SCAN threshold. They hold only for one direct hit from behind the atom, as by an electron that has crossed a thin foil, and aren't thresholds for a plasma's ions.", "an_ion_eV": {"He": 11.6, "Ne": 6.66, "Ar": 7.61, "Kr": 11.0, "Xe": 15.1}, "an_electron_keV": 54.7}, "tests_of_the_method": {"The frozen removal energy in r²SCAN on a Γ-centred 3×3 mesh": {"eV": 5.82, "difference_eV": 0.0, "difference_%": 0.0}}, "structure": {"about": "In Å, with atoms counted from 0.", "cell": [[10.872, 0.0, 0.0], [0.0, 10.872, 0.0], [0.0, 0.0, 24.4]], "symbols": ["Si", "Si", "Si", "Si", "Si", "Si", "Si", "Si", "Si", "Si", "Si", "Si", "Si", "Si", "Si", "Si", "H", "H", "H", "H", "H", "H", "H", "H", "H", "H", "H", "H", "H", "H", "H", "H", "Si", "Si", "Si", "Si", "Si", "Si", "Si", "Si", "Si", "Si", "Si", "Si", "Si", "Si", "Si", "Si", "Si", "Si", "Si", "Si", "H", "F", "H", "H", "Si", "Si", "Si", "Si", "Si", "Si", "Si", "Si", "Si", "Si", "Si", "Si", "Si", "Si", "Si", "Si", "Si", "Si", "Si", "Si", "H", "F", "H", "H"], "positions": [[5.436, 5.436, 2.928], [8.154, 8.154, 2.928], [5.436, 0.0, 2.928], [8.154, 2.718, 2.928], [0.0, 5.436, 2.928], [2.718, 8.154, 2.928], [0.0, 0.0, 2.928], [2.718, 2.718, 2.928], [9.513, 6.795, 4.287], [1.359, 9.513, 4.287], [9.513, 1.359, 4.287], [1.359, 4.077, 4.287], [4.077, 6.795, 4.287], [6.795, 9.513, 4.287], [4.077, 1.359, 4.287], [6.795, 4.077, 4.287], [4.63, 4.63, 2.006], [6.242, 6.242, 2.006], [7.348, 7.348, 2.006], [8.959, 8.959, 2.006], [4.632, 10.068, 2.0], [6.239, 0.804, 2.0], [7.35, 1.914, 2.0], [8.957, 3.522, 2.0], [0.804, 6.239, 2.0], [10.068, 4.632, 2.0], [3.522, 8.957, 2.0], [1.914, 7.35, 2.0], [0.806, 0.806, 2.006], [10.066, 10.066, 2.006], [1.912, 1.912, 2.006], [3.524, 3.524, 2.006], [8.177, 5.413, 5.643], [0.022, 8.132, 5.643], [8.129, 0.025, 5.643], [10.852, 2.738, 5.643], [1.357, 6.797, 7.084], [4.078, 9.511, 7.078], [1.361, 1.357, 6.922], [4.075, 4.079, 6.915], [-0.004, 5.435, 8.48], [2.719, 8.158, 8.48], [-0.008, 0.002, 8.236], [2.716, 2.726, 8.236], [4.149, 6.725, 9.727], [6.865, 9.441, 9.727], [3.996, 1.429, 9.723], [6.725, 4.159, 9.723], [3.21, 4.943, 10.945], [5.937, 7.653, 10.948], [2.204, 0.515, 10.95], [4.916, 3.238, 10.914], [2.853, 5.301, 12.347], [5.327, 2.826, 12.427], [2.586, 0.132, 12.338], [5.559, 8.031, 12.339], [13.612, -0.023, 5.643], [5.458, 2.696, 5.643], [13.565, -5.411, 5.643], [16.287, -2.698, 5.643], [6.793, 1.361, 7.084], [9.514, 4.076, 7.078], [6.797, -4.079, 6.922], [9.511, -1.357, 6.915], [5.432, -0.001, 8.48], [8.155, 2.722, 8.48], [5.427, -5.434, 8.236], [8.152, -2.71, 8.236], [9.584, 1.289, 9.727], [12.3, 4.006, 9.727], [9.431, -4.006, 9.723], [12.161, -1.277, 9.723], [8.646, -0.492, 10.945], [11.373, 2.217, 10.948], [7.639, -4.921, 10.95], [10.352, -2.198, 10.914], [8.288, -0.134, 12.347], [10.763, -2.61, 12.427], [8.021, -5.304, 12.338], [10.995, 2.595, 12.339]], "held_atoms": [0, 1, 2, 3, 4, 5, 6, 7, 8, 9, 10, 11, 12, 13, 14, 15, 16, 17, 18, 19, 20, 21, 22, 23, 24, 25, 26, 27, 28, 29, 30, 31], "kicked_atoms": [53], "direction_of_the_kick": [0, 0, 1], "moves_of_over_0.2_Å_by_the_end_of_the_trial_at_6.778_eV": {"Si 46": [0.08, 0.06, 0.21], "Si 47": [-0.06, -0.08, 0.21], "Si 51": [0.03, -0.03, 0.46], "F 53": [-0.33, 0.3, 2.97]}}, "run_times": ["r²SCAN relaxation in VASP (80 atoms): 306 s on 32 vCPUs (AMD EPYC).", "single point in VASP (r²SCAN), 7 runs (79 to 80 atoms): 95 to 423 s each on 32 vCPUs (AMD EPYC, Intel Xeon).", "single points of a free atom or molecule in VASP, in several spin states (r²SCAN) (1 atoms): 45 s on 16 vCPUs (AMD EPYC).", "a leg of a r²SCAN trajectory in VASP, 5 runs (80 atoms): 836 to 4,875 s each on 32 vCPUs (AMD EPYC, Intel Xeon).", "single points in VASP (r²SCAN, r²SCAN+rVV10, PBEsol, RPBE), 2 runs (79 to 80 atoms): 133 to 359 s each on 32 vCPUs (Intel Xeon).", "single points of a free atom or molecule in VASP, in several spin states (r²SCAN, r²SCAN+rVV10, PBEsol, RPBE) (1 atoms): 59 s on 16 vCPUs (AMD EPYC).", "r²SCAN single point in VASP, with Bader's charges by critic2 (80 atoms): 104 s on 32 vCPUs (AMD EPYC).", "single points in VASP (r²SCAN, HSE06), 2 runs (79 to 80 atoms): 726 to 773 s each on 32 vCPUs (AMD EPYC, Intel Xeon).", "single points of a free atom or molecule in VASP, in several spin states (r²SCAN, HSE06) (1 atoms): 47 s on 16 vCPUs (AMD EPYC)."]}